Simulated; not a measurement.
{"formula": "La2YMgC", "space_group": "P4/mmm", "property": "relaxed structure and formation energy", "method": {"name": "r²SCAN", "program": "dft", "known_error": "On alloys and other crystals with few anions or none in our tests, it missed measured formation enthalpies by 0.05 eV per atom and volumes by 1.5% on average. Its competing phases and elements may have used any of our builds. Put on one zero, their energies agreed within 0.13 meV per atom in nine of ten, but about one magnetic run in fifty ended in another state."}, "notes": ["A learned potential took the relaxation's first steps, and DFT finished it. No distortion of lower symmetry was looked for, except any that an order of spins or orbitals brings, so the crystal may be unstable against one.", "The hull is built from a list of measured and predicted phases of these elements, in the same method. Most of those were relaxed by a learned potential and then loosely by DFT, which in a few left the potential's cell as it was.", "In our tests the cohesive energies of 22 transition metals missed by 0.4 eV per atom on average, and a compound carries its elements' errors in proportion.", "The states at the Fermi level are averaged over about 0.1 eV.", "Our list of phases has no other structure of this formula, so none was compared."], "values": {"formation_energy_eV_per_atom": -0.173, "energy_above_hull_meV_per_atom": 70, "cohesive_energy_eV_per_atom": 4.43, "band_gap_eV": 0.0, "states_at_fermi_level_per_eV_per_atom": 0.87, "unenhanced_sommerfeld_coefficient_mJ_per_K2_per_mol_of_atoms": 2.05, "density_g_per_cm3": 4.73, "volume_Å3_per_atom": 28.3, "magnetic_order": "none", "dimensions_of_bonding": 3, "is_polar": false, "nearest_neighbours_Å": {"Y–C": 2.46, "La–C": 2.68, "La–Mg": 3.64}, "neighbours": {"La": "2 C at 2.68 Å (180° apart), 4 Y at 3.64 Å, 4 Mg at 3.64 Å and 4 La at 3.79 Å", "Y": "2 C at 2.46 Å (180° apart), 8 La at 3.64 Å and 4 Mg at 3.79 Å", "Mg": "8 La at 3.64 Å and 4 Y at 3.79 Å [cuboctahedron]", "C": "2 Y at 2.46 Å and 4 La at 2.68 Å [CY₂La₄ octahedron]"}, "lowest_mixture_of_other_formulas": [{"formula": "LaMg", "space_group": "Pm-3m", "share_of_atoms": 0.4, "formation_energy_eV_per_atom": -0.125, "structure_is_from": "the Materials Project"}, {"formula": "La2C", "space_group": "R-3m", "share_of_atoms": 0.3, "formation_energy_eV_per_atom": -0.223, "structure_is_by_analogy": true}, {"formula": "Y2C", "space_group": "R-3m", "share_of_atoms": 0.3, "formation_energy_eV_per_atom": -0.418, "structure_is_from": "the Materials Project"}], "energy_above_that_mixture_meV_per_atom": 70}, "structure": {"cell": {"a": 5.365, "c": 4.916}, "sites": [["La", "2e", 0, 0.5, 0.5], ["Y", "1a", 0, 0, 0], ["Mg", "1c", 0.5, 0.5, 0], ["C", "1b", 0, 0, 0.5]], "relaxed_in": "r²SCAN", "before_relaxation": {"source": "a calculated one from the Alexandria database", "space_group": "P4/mmm", "cell": {"a": 5.332, "c": 4.93}, "sites": [["La", "2e", 0, 0.5, 0.5], ["Y", "1a", 0, 0, 0], ["Mg", "1c", 0.5, 0.5, 0], ["C", "1b", 0, 0, 0.5]]}}, "notes_on_the_results": {"notes": ["The formation energy is relative to double hcp La, hcp Y (ferromagnetic in r²SCAN, unlike the real metal; the moments lower that metal by about 40 meV per Y atom), hcp Mg and graphite.", "No lower state came from starting with parallel or opposed spins."]}, "run_times": {"relaxation_and_ground_state": ["The learned potential PET-MAD, first guess at the structure, which DFT may not use (5 atoms): 11 s on 4 vCPUs (AMD EPYC).", "r²SCAN single point, 15 runs: from 6 s (5 atoms, 250 k-points, light settings) to 38 s (10 atoms, 128 k-points, spin-polarised, light settings) on 4 vCPUs, summing to 4.2 min.", "r²SCAN single point (10 atoms, 5×5×5 k-mesh, spin-polarised, light settings): 8 s on 16 vCPUs (AMD EPYC).", "r²SCAN relaxation (5 atoms, 250 k-points, 5 steps): 13 s on 4 vCPUs (AMD EPYC).", "r²SCAN single point with band energies (5 atoms, 320 k-points, bands at 168 k-points): 13 s on 4 vCPUs (AMD EPYC).", "Together these used 21 vCPU-minutes."]}}